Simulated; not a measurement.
{"formula": "NpS2Cl2", "space_group": "C2/m", "property": "one free layer's structure and bands, and the energy to peel it off the crystal", "method": {"name": "r²SCAN+rVV10, with HSE06 for the gap that is marked so", "program": "dft", "known_error": "Layers with moments or a Hubbard U are all but untested against measurement, and in our tests of r²SCAN+rVV10 on others its exfoliation energies lay within the wide scatter of measurements for three crystals and 35% under the one measurement for a fourth, the gaps of 11 monolayers were on average a fifth narrower than tunnelling spectra give on a substrate (which itself narrows them), and the ionisation energies of three dichalcogenides were within 0.15 eV of the usual values on a substrate, so that with the narrow gaps their affinities came out 0.4 to 0.6 eV too large, while wide-gap BN's ionisation energy was 1.5 eV too small. Those tests were all without HSE06."}, "notes": ["The gap is called direct or indirect in the zone of the layer's magnetic cell.", "Here k is in the reciprocal vectors of the layer's cell.", "The f electrons may fill other orbitals in each run in HSE06 or with spin–orbit coupling, which isn't checked, so those gaps are less sure.", "The layer's other figures leave out spin–orbit coupling.", "The free layer keeps the order of spins that it has within the crystal, and no other was tried.", "The crystal's spins or orbitals distort it. The bulk structure given here averages that out, but the layer keeps it, and its strain and contacts are counted from the distorted crystal.", "The shortest contact between the crystal's layers is S–S.", "The layer was relaxed with about 14 Å of vacuum between its images, keeping its symmetry, and wasn't tested for distortions or unstable vibrations. Its cell is converged to about 0.3% by its stress, with any steps made between relaxations in fixed cells.", "The space group and the ground state are the bulk crystal's, as are the sizes of the errors in the later notes, though their warnings about the method hold for the layer too.", "The remaining notes are on the crystal's structure and ground state.", "A partly filled 5f shell has several states in r²SCAN, and a calculation can end in one that is up to 0.1 eV per atom above the lowest, with another gap and another ranking of the magnetic orders.", "The ground state's moments on neptunium are the spins alone, without the orbital moments that spin–orbit coupling brings. The real moments on neptunium, and their order, may be quite different, or they may vanish.", "r²SCAN puts the filled 5f levels of neptunium too high and the empty ones too low, so the real gap may be much wider than r²SCAN's, as it was by 1.5 to 2 eV in our tests of three dioxides.", "r²SCAN+rVV10 can choose the wrong magnetic order, or give one to a crystal that really has none."], "caution": "Some of these results are doubtful; see the notes after them.", "values": {"exfoliation_energy_meV_per_Å2": 13.4, "exfoliation_energy_meV_per_atom": 58, "layer_band_gap_eV": 1.16, "layer_gap_is_direct": null, "layer_least_direct_gap_eV": 1.17, "layer_least_direct_gap_at": "k = (0, 0.5)", "layer_band_gap_hse06_eV": 2.21, "layer_band_gap_with_spin_orbit_eV": 1.1, "layer_ionisation_energy_eV": 6.48, "layer_electron_affinity_eV": 5.32, "layer_magnetic_order": "antiferromagnetic", "layer_thickness_between_outermost_nuclei_Å": 4.04, "layer_strain_when_freed_percent": {"least": -0.7, "greatest": 0.8}, "layer_spacing_in_the_crystal_Å": 6.11, "shortest_contact_between_layers_Å": 3.36}, "structure": {"free_layer": {"layer_group_in_its_standard_setting": "p-1", "cell": {"a": 7.22, "b": 11.989, "gamma": 93.72}, "columns": ["element", "x", "y", "height_Å", "moment_within_its_sphere_μB"], "atoms": [["Np", 0.2225, 0.9261, -0.013, 3.01], ["Np", 0.7225, 0.4261, -0.013, -3.01], ["Np", 0.2776, 0.5739, 0.013, 3.01], ["Np", 0.7775, 0.0739, 0.013, -3.01], ["S", 0.4998, 0.5045, -2.022, 0.0], ["S", 0.9998, 0.0045, -2.022, 0.0], ["S", 0.1332, 0.1306, -0.945, -0.01], ["S", 0.6332, 0.6306, -0.945, 0.01], ["S", 0.3668, 0.3694, 0.945, -0.01], ["S", 0.8668, 0.8694, 0.945, 0.01], ["S", 0.0002, 0.9955, 2.022, 0.0], ["S", 0.5002, 0.4955, 2.022, 0.0], ["Cl", 0.1414, 0.7361, -1.53, -0.02], ["Cl", 0.6414, 0.2361, -1.53, 0.02], ["Cl", 0.038, 0.4352, -1.497, 0.0], ["Cl", 0.538, 0.9352, -1.497, 0.0], ["Cl", 0.462, 0.0648, 1.497, 0.0], ["Cl", 0.962, 0.5648, 1.497, 0.0], ["Cl", 0.3586, 0.7639, 1.53, -0.02], ["Cl", 0.8586, 0.2639, 1.53, 0.02]], "relaxed_in": "r²SCAN+rVV10"}, "bulk_crystal": {"cell": {"a": 6.743, "b": 12.81, "c": 6.656, "beta": 113.45}, "sites": [["Np", "4g", 0, 0.1473, 0], ["S", "4i", 0.1297, 0, 0.3303], ["S", "4i", 0.3264, 0, 0.1623], ["Cl", "8j", 0.2351, 0.2002, 0.7565]], "relaxed_in": "r²SCAN+rVV10", "starting_structure": "a calculated one from the Alexandria database"}}, "ground_state": {"method": "r²SCAN+rVV10", "program": "dft", "energy_above_hull_meV_per_atom": 58, "magnetic_order": "antiferromagnetic"}, "notes_on_the_results": {"notes": ["The layer's gap comes out indirect, with its valence top at k = (0, 0.5) and its conduction bottom at k = (0.5, −0.5), but by under 0.1 eV, too little for the method to settle.", "In HSE06, by the DFT code, at the same positions and without spin–orbit coupling, the layer's gap is 2.21 eV. The crystal's gap in HSE06 is 1.94 eV.", "In the DFT code's r²SCAN+rVV10, the layer's gap is 1.10 eV with spin–orbit coupling and 1.16 eV without. The run with the coupling was started with the spins along the layer's normal.", "The cell given is the layer's magnetic one, with 2 times the area of its chemical cell.", "The layer keeps about the crystal's gap, which suggests that its f electrons fill the same orbitals. If they don't, the exfoliation energy may be far off.", "The remaining notes are on the crystal's structure and ground state.", "In its magnetic order, a distortion strains the crystal by up to 0.2% and shifts atoms by up to 0.04 Å, which is averaged out in the structure that is given."]}, "run_times": {"this_property": ["r²SCAN+rVV10 single point, 10 runs (20 atoms, spin-polarised): from 2.2 min (90 k-points) to 3.7 min (15 k-points, cell with vacuum) on 16 vCPUs (AMD EPYC), summing to 29 min.", "r²SCAN+rVV10 relaxation in a fixed cell, 6 runs (20 atoms, 15 k-points, spin-polarised, cell with vacuum): from 6.0 min (4 steps) to 12 min (8 steps) on 16 vCPUs (AMD EPYC), summing to 47 min.", "r²SCAN+rVV10 single point with band energies, 5 runs (20 atoms, spin-polarised, cell with vacuum): from 3.0 min (6 k-points, bands at 12 k-points) to 10 min (8 k-points, bands at 118 k-points) on 16 vCPUs (AMD EPYC), summing to 33 min.", "HSE06 single point with band energies, 4 runs (20 atoms, spin-polarised): from 8.3 min (18 k-points, bands at 1 k-point) to 37 min (4 k-points, bands at 4 k-points, cell with vacuum) on 32 vCPUs (AMD EPYC), summing to 89 min.", "PBEsol+U single point, 4 runs (20 atoms, spin-polarised): from 22 s (6 k-points) to 2.3 min (3 k-points, cell with vacuum) on 4 vCPUs (AMD EPYC), summing to 5.1 min.", "PBEsol+U search for the lowest filling of the orbitals, 2 runs (20 atoms, spin-polarised, light settings): 4.3 min (6 k-points) and 6.3 min (3 k-points, cell with vacuum) on 4 vCPUs (AMD EPYC).", "r²SCAN+rVV10+SOC single point with band energies (20 atoms, 6 k-points, bands at 12 k-points, cell with vacuum): 23 min on 16 vCPUs (AMD EPYC).", "Together these used 84 vCPU-hours."]}}